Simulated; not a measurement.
{"step": "Al(CH3)2ClI* → Al(CH3)ClI* + CH3*", "face": "Al₃Ta(110)", "about": "Part of a network of reactions for the thermal atomic layer deposition of Al3Ta on itself. The slab was cut from the crystal at rev-vdW-DF2's lattice (a = 3.846, c = 8.550 Å), and is 8.1 Å thick, with its lowest 57% of atoms held and Al outermost. In rev-vdW-DF2 it had the lowest surface energy of 23 endings of 9 low-index faces that aren't polar, each in its smallest cell, at chemical potentials midway between those of the film's equilibria with its two neighbouring solids. In rev-vdW-DF2's tests of this slab with Cl, CO and an adatom, a finer k-mesh than the energies' moved an energy of adsorption by up to 0.01 eV (0.7%), a wider cell (where the site was the same) by 0.01 eV (0.6%), and more held layers by 0.04 eV (2.3%), where the percentages are of those energies' mean size.", "method": "Plane-wave PAW DFT in our DFT code. rev-vdW-DF2 made the structures and vibrations, from starts that learned potentials proposed, and r²SCAN+rVV10, optB88-vdW and RPBE are single points on those structures. optB88-vdW is close kin to rev-vdW-DF2, so their agreement shows little, and RPBE has no dispersion, so it binds large fragments too weakly. A star marks what is adsorbed. Each fragment is alone in its cell on a clean face, where a film that grows is crowded and rough. Energies are electronic, with no zero-point energy unless they say so. The slab is Al66Ta18, with its lowest 48 atoms held, in a cell of 1.40 nm² by 27.5 Å, with a dipole correction. Its k-mesh is 2×2 shifted for structures and 3×3 for energies, which are extrapolated from a Gaussian smearing of 0.2 eV. Each energy had a search for lower electronic states. rev-vdW-DF2's also tested for a magnet, and the other methods have spin only where it found one. Wavenumbers are with the slab held still, so by the reduced mass the stretch of a bond to one of its atoms is too low, by up to about half where that atom is much the lighter. Reactants and products are each at their lowest found, and apart, from runs that aren't among those timed here. Atoms count as bonded within 1.22 times the sum of their covalent radii plus 0.1 Å, and hollows of different stacking aren't told apart.", "search": "The learned potential PET-MAD began 18 scans and 40 guesses with the bonds half made, and refined the lowest, which it also tried at 24 other places. Another learned potential climbed from 32 copies of the lowest tops. DFT tried 2 of the lowest paths, and a lower one may exist. Moves between sites and conformers are taken to be faster than the step. One calculator jumped between all these structures, which is the likely cause of any warning on its trajectory's energy.", "known_errors": ["Against 15 barriers of small molecules on Ru, Rh, Ir and NiAl, derived from measurements (three are those of functionals that match molecular beams, one of them RPBE), the mean absolute error was 0.41 eV (46% of the mean size) in rev-vdW-DF2, 0.50 (55%) in r²SCAN+rVV10, 0.35 (39%) in optB88-vdW and 0.16 (18%) in RPBE. On average rev-vdW-DF2 put the 7 from the gas 0.56 eV (77%) too low, the 5 splittings on the surface 0.29 eV (31%) too low and the 3 recombinations 0.28 eV (22%) too high. In rev-vdW-DF2, 29 differences between them of over 0.2 eV (0.87 on average) were 58% off, and 86% had the right sign. So rev-vdW-DF2 missed our pass mark (0.2 eV and 25%, with differences under 50% off and 85% right in sign). RPBE met it. Trends between faces are barely tested. No measured case had a halogen, a precursor or a large ligand, or was on Mo or a silicide.", "In all 26 whole reactions that were checked against tabulated enthalpies (of metal halides, carbonyls and RuO₄), all four methods put the way from the gaseous precursor to the film too far uphill, by a mean 1.6 to 1.9 eV a molecule (47% to 57% of the mean size). Their spread doesn't show this error, and how it's shared among the steps is unknown.", "A random 162 steps were searched again on PET-MAD alone, about three times as hard and from another seed. In rev-vdW-DF2 its top was over 0.1 eV lower (about 14% of a typical barrier) in 24, and that much higher in 11. Only 10 of the lower ones were converged saddles that lead to the products, and those were at most 0.5 eV lower.", "As a test of the program alone, VASP made r²SCAN+rVV10 single points on the same structures for 1099 steps of smaller fragments without spin. Its barriers differed from our DFT code's by a mean 0.004 eV (0.6% of their mean size), and by at most 0.03."], "outcome": "The top is a saddle that was converged on DFT's forces, with a negative curvature along its mode. DFT relaxations from its two sides gave the structures before and after it. Those could stop at 0.05 eV/Å, so either may be a shelf and no true minimum.", "top_above_the_reactants_eV": {"rev-vdW-DF2": 0.92, "r²SCAN+rVV10": 1.02, "optB88-vdW": 0.99, "RPBE": 1.13, "range": "0.21 eV, 21% of their mean size (0.10 eV without RPBE)"}, "reaction_energy_eV": {"rev-vdW-DF2": -0.42, "r²SCAN+rVV10": -0.46, "optB88-vdW": -0.31, "RPBE": -0.25, "range": "0.21 eV, 58% of their mean size (0.15 eV without RPBE)", "signs": "agree"}, "rates": {"about": "By transition-state theory, at kT/h over the highest in free energy of the top and the two sides, with no tunnelling, diffusion or count of equivalent paths. Where two fragments meet, a constant is per site, and is to be multiplied by both coverages. The adsorbate's atoms vibrate harmonically on a rigid slab, with imaginary modes and those under 50 cm⁻¹ raised to that, which understates the entropy of what is loosely bound.", "°C": [200, 300, 400], "forward": {"rev-vdW-DF2_zero_point_change_to_the_top_eV": 0.0, "rev-vdW-DF2_prefactor_over_the_top_at_300_°C_per_s": "4.3e+11", "log10_rate_constant_per_s": {"rev-vdW-DF2": [1.9, 3.6, 4.8], "r²SCAN+rVV10": [0.8, 2.7, 4.0], "optB88-vdW": [1.1, 2.9, 4.2], "RPBE": [-0.4, 1.7, 3.2], "range": [2.3, 1.9, 1.6], "range_without_RPBE": [1.1, 0.9, 0.8]}}, "backward": {"rev-vdW-DF2_zero_point_change_to_the_top_eV": 0.02, "rev-vdW-DF2_prefactor_over_the_top_at_300_°C_per_s": "3.7e+11", "log10_rate_constant_per_s": {"rev-vdW-DF2": [-2.9, -0.4, 1.4], "r²SCAN+rVV10": [-4.4, -1.6, 0.3], "optB88-vdW": [-2.5, -0.1, 1.6], "RPBE": [-3.4, -0.8, 1.0], "range": [1.9, 1.5, 1.3], "range_without_RPBE": [1.9, 1.5, 1.3]}}}, "in_rev-vdW-DF2": {"apart": {"Al(CH3)2ClI*": "Cl to 1 Al; I to 1 Al", "Al(CH3)ClI*": "Al to 4 Al and 1 Ta; Cl to 1 Al; I to 1 Al", "CH3*": "C to 1 Al"}, "along_the_path": {"before": {"eV_against_the_top_on_the_structures_mesh": -0.76, "parting_Al1–C6_Å": 1.96, "bonded": "Cl to 1 Al; I to 2 Al"}, "top": {"eV_against_the_top_on_the_structures_mesh": 0.0, "parting_Al1–C6_Å": 2.66, "bonded": "Al to 2 Al; C to 1 Al; Cl to 1 Al; I to 1 Al"}, "after": {"eV_against_the_top_on_the_structures_mesh": 0.0, "parting_Al1–C6_Å": 2.86, "bonded": "Al to 2 Al; C to 1 Al; Cl to 1 Al; I to 1 Al"}}, "at_the_top": {"bonds_to_the_slab_Å": {"Al1–Al(s)": [2.7, 3.04], "C6–Al(s)": [2.1], "Cl10–Al(s)": [2.54], "I11–Al(s)": [2.76]}, "own_bonds_Å": {"Al1–C2": 1.97, "Al1–Cl10": 2.27, "Al1–I11": 2.83}, "bader_charge_e": -1.39, "bader_charges_e": {"Al1": 1.6, "C2": -0.68, "C6": -0.72, "Cl10": -0.87, "I11": -0.71}, "work_function_eV": {"clean": 4.01, "with_it": 4.37}, "largest_move_of_a_slab_atom_Å": 0.36, "wavenumbers_cm-1": "25i 30 34 60 83 91 103 117 127 154 166 194 244 288 331 395 593 613 652 666 694 1152 1172 1383 1393 1405 1410 2889 2939 2952 3015 3021 3032", "structure_Å": "Al1 0.00 0.00 2.48; C2 -0.92 -0.17 4.21; H3 -1.10 0.81 4.68; H4 -1.90 -0.67 4.09; H5 -0.32 -0.78 4.90; C6 -1.64 2.07 2.17; H7 -2.12 2.99 1.79; H8 -0.81 2.42 2.80; H9 -2.38 1.55 2.80; Cl10 1.90 1.23 2.67; I11 0.94 -2.66 2.69; Al(s) 1.61 1.10 0.15; Al(s) -1.12 1.21 0.33; Al(s) 1.62 -3.18 0.07"}}, "run_times": ["a search for a fragment's poses with the learned potential PET-MAD (95 atoms): 781 s on 16 vCPUs (AMD EPYC).", "a search for a step's saddles with the learned potential PET-MAD (95 atoms): 3,095 s on 16 vCPUs (AMD EPYC).", "rev-vdW-DF2 search for a saddle and its ends in our DFT code, with the learned potential PET-MAD choosing the steps, 2 runs (95 atoms): 676 to 687 s each on 16 vCPUs (AMD EPYC, Intel Xeon).", "rev-vdW-DF2 relaxation of a slab in our DFT code (84 atoms): 35 s on 16 vCPUs (AMD EPYC).", "rev-vdW-DF2 single point on a slab in our DFT code, with a search for lower electronic states, 3 runs (84 to 95 atoms): 17 to 325 s each on 16 vCPUs (AMD EPYC).", "r²SCAN+rVV10 single point on a slab in our DFT code, with a search for lower electronic states, 2 runs (84 to 95 atoms): 101 to 207 s each on 16 vCPUs (AMD EPYC).", "optB88-vdW single point on a slab in our DFT code, with a search for lower electronic states, 2 runs (84 to 95 atoms): 38 to 70 s each on 16 vCPUs (AMD EPYC).", "RPBE single point on a slab in our DFT code, with a search for lower electronic states, 2 runs (84 to 95 atoms): 43 to 72 s each on 16 vCPUs (AMD EPYC, Intel Xeon).", "searches for saddles and their ends with a learned potential, and not DFT (95 atoms): 37 s on one shared H100.", "rev-vdW-DF2 force constants of an adsorbate by finite differences in our DFT code, 2 runs (95 atoms): 1,040 to 1,883 s each on 16 vCPUs (Intel Xeon)."]}